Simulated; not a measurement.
{"formula": "Ti4ZnGeN2", "space_group": "P-6m2", "property": "relaxed structure and formation energy", "method": {"name": "r²SCAN", "program": "dft", "known_error": "On compounds other than oxides and halides in our tests, it missed measured formation enthalpies by 0.06 eV per atom and volumes by 1.6% on average. Its competing phases and elements may have used any of our builds. Put on one zero, their energies agreed within 0.13 meV per atom in nine of ten, but about one magnetic run in fifty ended in another state."}, "notes": ["A learned potential took the relaxation's first steps, and DFT finished it. No distortion of lower symmetry was looked for, except any that an order of spins or orbitals brings, so the crystal may be unstable against one.", "The hull is built from a list of measured and predicted phases of these elements, in the same method. Most of those were relaxed by a learned potential and then loosely by DFT, which in a few left the potential's cell as it was.", "In our tests the cohesive energies of 22 transition metals missed by 0.4 eV per atom on average, and a compound carries its elements' errors in proportion.", "The states at the Fermi level are averaged over about 0.1 eV.", "A label such as Ti1 counts that element's sites, in the structure's order.", "Our list of phases has no other structure of this formula, so none was compared."], "values": {"formation_energy_eV_per_atom": -1.219, "energy_above_hull_meV_per_atom": 65, "cohesive_energy_eV_per_atom": 5.43, "band_gap_eV": 0.0, "states_at_fermi_level_per_eV_per_atom": 0.5, "unenhanced_sommerfeld_coefficient_mJ_per_K2_per_mol_of_atoms": 1.19, "density_g_per_cm3": 5.76, "volume_Å3_per_atom": 12.87, "magnetic_order": "none", "dimensions_of_bonding": 3, "is_polar": false, "nearest_neighbours_Å": {"Ti–N": 2.06, "Ti–Ge": 2.7, "Ti–Zn": 2.8}, "neighbours": {"Ti1": "3 N at 2.10 Å, 3 Ge at 2.70 Å and 9 Ti (3 at 2.86 and 6 at 3.02 Å)", "Ti2": "3 N at 2.06 Å, 3 Zn at 2.80 Å and 9 Ti (3 at 2.86 and 6 at 3.02 Å)", "Zn": "6 Ti at 2.80 Å and 6 Zn at 3.02 Å [anticuboctahedron]", "Ge": "6 Ti at 2.70 Å and 6 Ge at 3.02 Å [anticuboctahedron]", "N": "6 Ti (3 at 2.06 and 3 at 2.10 Å) [NTi₆ octahedron, angles 87 to 94°]"}, "lowest_mixture_of_other_formulas": [{"formula": "Ti6N5", "space_group": "C2/m", "share_of_atoms": 0.431, "formation_energy_eV_per_atom": -1.854, "structure_is_from": "Alexandria"}, {"formula": "Ti5Ge3N", "space_group": "P6_3/mcm", "share_of_atoms": 0.331, "formation_energy_eV_per_atom": -1.053, "structure_is_by_analogy": true}, {"formula": "Ti3Zn3N", "space_group": "Fd-3m", "share_of_atoms": 0.12, "formation_energy_eV_per_atom": -0.807, "structure_is_from": "the Materials Project"}, {"formula": "Ti2Zn5Ge", "space_group": "Pbam", "share_of_atoms": 0.118, "formation_energy_eV_per_atom": -0.33, "structure_is_from": "Alexandria"}], "energy_above_that_mixture_meV_per_atom": 65}, "structure": {"cell": {"a": 3.017, "c": 13.064}, "sites": [["Ti", "2g", 0, 0, 0.3418], ["Ti", "2h", "1/3", "2/3", 0.1678], ["Zn", "1a", 0, 0, 0], ["Ge", "1d", "1/3", "2/3", 0.5], ["N", "2i", "2/3", "1/3", 0.2523]], "relaxed_in": "r²SCAN", "before_relaxation": {"source": "a calculated one from the Open Quantum Materials Database", "space_group": "P-6m2", "cell": {"a": 3.019, "c": 13.147}, "sites": [["Ti", "2g", 0, 0, 0.3415], ["Ti", "2h", "1/3", "2/3", 0.1668], ["Zn", "1a", 0, 0, 0], ["Ge", "1d", "1/3", "2/3", 0.5], ["N", "2i", "2/3", "1/3", 0.2518]]}}, "notes_on_the_results": {"notes": ["Through its 3 N, each Ti shares edges with 3 Ti, and corners with 9 Ti (Ti–N–Ti 92 to 178°). That count leaves out Zn and Ge.", "The formation energy is relative to ω-Ti (lower in r²SCAN than its usual form), hcp Zn, diamond Ge and N₂ molecules.", "No lower state came from starting with parallel or opposed spins. The first, coarse run had moments, which died in the relaxation."]}, "run_times": {"relaxation_and_ground_state": ["The learned potential PET-MAD, first guess at the structure, which DFT may not use (8 atoms): 10 s on 4 vCPUs (Intel Xeon).", "r²SCAN single point, 9 runs: from 8 s (8 atoms, 432 k-points, light settings) to 34 s (16 atoms, 288 k-points, spin-polarised, light settings) on 4 vCPUs (AMD EPYC), summing to 2.2 min.", "r²SCAN single point, 2 runs (16 atoms, 288 k-points, spin-polarised, light settings): 21 to 22 s each on 16 vCPUs (AMD EPYC).", "r²SCAN relaxation, 2 runs (8 atoms, 432 k-points, spin-polarised, 6 steps): 15 to 16 s each on 16 vCPUs (AMD EPYC).", "r²SCAN single point with band energies (8 atoms, 507 k-points, bands at 174 k-points): 22 s on 4 vCPUs (AMD EPYC).", "Together these used 31 vCPU-minutes."]}}